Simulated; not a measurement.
{"formula": "PuAs", "space_group": "Pm-3m", "property": "orbital make-up of the electronic states", "method": {"name": "r²SCAN, with Löwdin's projections of the states", "program": "our DFT code", "known_error": "In our tests on 61 crystals, our DFT code and VASP agreed within 0.05 eV on a centre and 1 point on a share nine times in ten, but another choice of orbitals often changes a share by 10 to 60% of itself, and typically moves a centre by 0.1 eV, or by 0.3 for an early metal's d and 0.7 for a metal's p."}, "notes": ["Our DFT code projects the states on free atoms' orbitals, made orthogonal by Löwdin's method, and our own script averages over energy, so counts and shares are approximate.", "A shell's centre is the mean energy of the middle 80% of its filled states, over all its element's atoms, and its marks are the means around their 10% and 90% points. Its count includes its share of the bonds, so a formally empty shell has one too.", "Energies are from the Fermi level, and states are counted down to −12 eV, or −17 for Pu 6d, As 4s and As 4p. A shell may have gaps between its marks, so its centre is a mean and needn't be a level. Weight in a distant band can pull a mark far out, and the centre too.", "In reality the 5f states of Pu are much changed by spin–orbit coupling and by correlation, which are left out, so their figures are only a rough guide.", "Densities of states are of both spins, and are converged to about 5%, except beside narrow peaks and in dips. Those at the Fermi level are averaged over about 0.1 eV, so beside a steep edge they take in its tail.", "The rest of the states lies in shells that aren't named, such as most elements' outer s, or in no orbital, as between the atoms. Most metals' empty p shells aren't projected on, so their neighbours' counts and shares take in part of that weight.", "The d shell of Pu is wide enough to take in part of the neighbours' states, so its weight in the filled states and at the Fermi level can be too high.", "The remaining notes are on the crystal's structure and ground state.", "A real form can lie above another if it is made at high pressure or temperature. DFT can also misrank two forms, as r²SCAN puts rutile above anatase, and hcp Co above bcc.", "A partly filled 5f shell has several states in r²SCAN, and a calculation can end in one that is up to 0.1 eV per atom above the lowest, with another gap and another ranking of the magnetic orders. In our tests, r²SCAN's volumes for metals with moments on plutonium ran from 6% too small to 10% too large.", "The ground state's moments on plutonium are the spins alone, without the orbital moments that spin–orbit coupling brings. The real moments on plutonium, and their order, may be quite different, and in many such metals they vanish.", "DFT can miss strong correlation in the 5f bands of plutonium, so the real states at the Fermi level may be quite different.", "r²SCAN can give a metal moments that are too large, or that the real one lacks, and can choose the wrong order."], "caution": "The crystal's structure or ground state is in some doubt; see the notes after the results.", "structure": {"cell": {"a": 3.579}, "sites": [["Pu", "1a", 0, 0, 0], ["As", "1b", 0.5, 0.5, 0.5]], "relaxed_in": "r²SCAN", "starting_structure": "a calculated one from the Materials Project"}, "values": {"filled_shells": {"Pu 6d": {"electrons_per_atom": 2.2, "centre_eV": null, "lower_mark_eV": null, "upper_mark_eV": -0.6}, "Pu 5f": {"electrons_per_atom": 5.4, "centre_eV": -1.11, "lower_mark_eV": -2.1, "upper_mark_eV": -0.5}, "As 4s": {"electrons_per_atom": 1.4, "centre_eV": -10.49, "lower_mark_eV": -11.1, "upper_mark_eV": -8.2}, "As 4p": {"electrons_per_atom": 3.4, "centre_eV": -2.45, "lower_mark_eV": -4.2, "upper_mark_eV": -0.8}}, "states_at_the_fermi_level_per_eV_per_atom": 0.76, "mean_states_per_eV_per_atom_in_ranges_from_the_fermi_level": {"−1.5 to 0 eV": 1.87, "−0.3 to 0 eV": 0.52, "0 to 0.3 eV": 1.49, "0 to 1.5 eV": 1.09}, "shares_at_the_fermi_level_percent": {"Pu 5f": 80, "Pu 6d": 14, "As 4p": 4, "the rest": 2}, "states_at_the_fermi_level_per_eV_per_atom_of_its_element": {"Pu 6d": 0.21, "Pu 5f": 1.21, "As 4s": 0.001, "As 4p": 0.065}}, "ground_state": {"method": "r²SCAN", "program": "our DFT code", "energy_above_hull_meV_per_atom": 246, "magnetic_order": "antiferromagnetic"}, "notes_on_the_results": {"notes": ["Part of Pu 6d lies far down, among the s bands, which pull its lower mark down to −10.5 eV, and can pull its centre too, which comes out at −3.60 eV, so neither is given as a value.", "Within 1.5 eV of the Fermi level the density of states, per eV and atom and averaged over about 0.1 eV, is highest (4.14) at −0.80 eV. It stays above half of that from −0.97 to −0.53 eV. Within 1.5 eV of the Fermi level it is lowest (0.53) at −0.10 eV.", "The remaining notes are on the crystal's structure and ground state.", "The crystal lies 246 meV per atom above another structure of this formula, one from the Materials Project in space group Fm-3m.", "In its magnetic order, a distortion strains the crystal by up to 2.0%, which is averaged out in the structure that is given.", "Spin–orbit coupling takes the ground state's density of states at the Fermi level from 0.76 to 1.41 per eV per atom. So large a change may come from a sharp peak, and is then unreliable."]}, "run_times": {"this_property": ["Our DFT code, r²SCAN single point with density of states (4 atoms, 500 k-points, 3,249-point k-mesh for the density of states, spin-polarised): 29 s on 4 vCPUs (AMD EPYC)."]}}